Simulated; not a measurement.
{"formula": "AlP", "space_group": "P6_3mc", "property": "spin–orbit splittings at the band edges", "method": {"name": "r²SCAN with spin–orbit coupling", "program": "dft", "known_error": "In our tests on 11 semiconductors with no atom heavier than tellurium, r²SCAN's split-off energies were typically 5% under the measured ones (in Carrier and Wei, arXiv:cond-mat/0403409), while its gaps are usually too narrow, and its spin splittings have had only one test against measurement (Sakano et al., arXiv:1205.3005)."}, "notes": ["The bands, and so the gap, were made self-consistent with spin–orbit coupling, with no atom moved.", "The remaining notes are on the crystal's structure and ground state.", "The gap in r²SCAN is typically 20 to 30% too narrow, by our tests."], "structure": {"cell": {"a": 3.868, "c": 6.35}, "sites": [["Al", "2b", "1/3", "2/3", 0], ["P", "2b", "1/3", "2/3", 0.3748]], "relaxed_in": "r²SCAN", "starting_structure": "a calculated one from the Alexandria database"}, "values": {"r²SCAN_gap_without_the_coupling_eV": 2.3, "r²SCAN_gap_with_the_coupling_eV": 2.28, "valence_top_at": "Γ", "conduction_bottom_at": "M", "valence_spin_splitting_meV": 0, "valence_spin_splitting_coefficient_α_eV_Å": "under 0.05", "conduction_spin_splitting_meV": 0, "conduction_spin_splitting_coefficient_α_eV_Å": "under 0.05"}, "measured": ["Measured on AlP (F-43m): band gap 2.45 eV (300 K).", "Measured on AlP (F-43m): band gap 2.45 eV (300 K, indirect absorption edge).", "Measured on AlP (cubic, F-43m): band gap 2.42 eV."], "ground_state": {"method": "r²SCAN", "program": "dft", "energy_above_hull_meV_per_atom": 5, "magnetic_order": "none"}, "notes_on_the_results": {"notes": ["Without the coupling, the valence edge at Γ has three levels within 120 meV. With it, the second pair of levels there lies 32 meV lower than the first, and the third 147 meV lower. The closest fit to one threefold level has a split-off energy of 59 meV. That doesn't count as a value, since unrelated levels can fit an energy so far under their spread by chance.", "Without the coupling, the conduction edge isn't a threefold level that lies clear of the other bands, so it gets no split-off energy.", "Spins at the valence edge: the band's two branches lie within 1 meV of each other. Near Γ they have no splitting that is linear in k, or one with a coefficient under 0.05 eV Å.", "Spins at the conduction edge: the band's two branches lie within 1 meV of each other. Near M they have no splitting that is linear in k, or one with a coefficient under 0.05 eV Å.", "The remaining notes are on the crystal's structure and ground state.", "The crystal lies 5 meV per atom above another structure of this formula, a measured one (COD 9008831) in space group F-43m."]}, "run_times": {"this_property": ["r²SCAN+SOC single point with band energies (4 atoms, 144 k-points, with a search for the band edges over many further k-points): 8 s on 4 vCPUs (AMD EPYC)."]}}